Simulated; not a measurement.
{"formula": "CsBa2SnS4Cl", "space_group": "P2_1/c", "property": "the gap, split-off energies, and Rashba and valley splittings of an insulator", "method": {"name": "a study of the band edges with spin–orbit coupling, starting from the crystal as relaxed in r²SCAN+rVV10", "program": "dft", "settings": {"functional": "r2SCAN"}, "run_in": "r²SCAN with spin–orbit coupling", "as_run": ["The DFT code calculated the crystal again in r²SCAN with spin–orbit coupling, self-consistently and with no atom moved."], "in_general": "The DFT code finds the band edges self-consistently with spin–orbit coupling, on the ground state's structure. A Rashba or other linear coefficient is half the slope at which the spins' branches part, from where time reversal joins them. In r²SCAN, split-off energies lie typically 5% under the measurements in Carrier and Wei (arXiv:cond-mat/0403409). One giant Rashba splitting matches Sakano's photoemission (arXiv:1205.3005). The gaps are too narrow. The DFT code gives the levels and spins. Our own scripts take their differences and slopes, and take the crystal field out of a split-off energy by Hopfield's model."}, "notes": ["The DFT code calculated the crystal again in r²SCAN with spin–orbit coupling, self-consistently and with no atom moved.", "The crystal has an inversion, which with time reversal keeps every level twofold, so no band's spins are split."], "values": {"band_gap_with_spin–orbit_coupling_in_r²SCAN_in_eV": 3.13, "split-off_energy_of_the_valence_edge_in_r²SCAN_in_eV": null, "spin_splitting_at_the_valence_edge_in_r²SCAN_in_meV": 0, "linear_coefficient_of_the_valence_edge's_spin_splitting_in_r²SCAN_in_eV_Å": 0, "share_of_Rashba's_pattern_in_the_valence_edge's_spins_in_r²SCAN_in_%": 0, "share_of_the_valence_edge's_spins_on_one_axis_in_r²SCAN_in_%": null, "overall_share_of_the_valence_edge's_spins_on_one_axis_in_r²SCAN_in_%": null, "split-off_energy_of_the_conduction_edge_in_r²SCAN_in_eV": null, "spin_splitting_at_the_conduction_edge_in_r²SCAN_in_meV": 0, "linear_coefficient_of_the_conduction_edge's_spin_splitting_in_r²SCAN_in_eV_Å": 0, "share_of_Rashba's_pattern_in_the_conduction_edge's_spins_in_r²SCAN_in_%": 0, "share_of_the_conduction_edge's_spins_on_one_axis_in_r²SCAN_in_%": null, "overall_share_of_the_conduction_edge's_spins_on_one_axis_in_r²SCAN_in_%": null, "valley_splitting_of_the_valence_edge_in_r²SCAN_in_meV": 0}, "structure": {"cell": {"a": 9.986, "b": 8.824, "c": 12.534, "beta": 90.74}, "sites": [["Cs", "4e", 0.0214, 0.0844, 0.328], ["Ba", "4e", 0.2473, 0.6032, 0.4769], ["Ba", "4e", 0.4798, 0.0936, 0.3219], ["Sn", "4e", 0.2576, 0.1883, 0.5995], ["S", "4e", 0.06, 0.1746, 0.0582], ["S", "4e", 0.2809, 0.1279, 0.7852], ["S", "4e", 0.2828, 0.5387, 0.9991], ["S", "4e", 0.4466, 0.1585, 0.0619], ["Cl", "4e", 0.2832, 0.6713, 0.7262]], "relaxed_in": "r²SCAN+rVV10", "starting_structure": "a measured one from the Crystallography Open Database"}, "notes_on_the_results": {"notes": ["Band gap with the coupling: 3.13 eV, indirect, from Γ to a point near k = (0, 0.42, 0), against 3.15 eV without it. At the valence edge's k-point the direct gap is only 22 meV wider. Here k is in the reciprocal axes of the conventional cell.", "Without the coupling, neither edge is a threefold level that lies clear of the other bands, so no split-off energy is given."]}, "run_times": {"this_calculation": ["r²SCAN single point, 2 runs (36 atoms): 11 s (12 k-points) and 19 s (36 k-points) on 16 vCPUs (Intel Xeon).", "r²SCAN single point with band energies, 4 runs (36 atoms, 12 k-points): from 30 s (bands at 29 k-points) to 99 s (bands at 55 k-points) on 16 vCPUs (Intel Xeon), summing to 5.0 min.", "r²SCAN+SOC single point with band energies (36 atoms, 12 k-points, with a search for the band edges over many further k-points): 2.0 min on 16 vCPUs (Intel Xeon).", "Together these used 2.0 vCPU-hours."]}}